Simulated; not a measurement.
{"formula": "Na2CuH3", "space_group": "Cmce", "property": "point defect", "of": {"defect": "Ca on Na's site", "site": ["Na", "8f", 0, 0.1508, 0.5708]}, "method": {"name": "HSE06 supercell at one k-point, with the atoms held where r²SCAN left them after a search in PBEsol, and corrected for its size", "program": "VASP 6.6.1, with our DFT code for the band gap and the permittivities, and pydefect 0.10.1 for the correction"}, "notes": ["This Ca has its usual valence at a charge of +1, so at −1 the last electrons may be trapped on the host's atoms beside it. Only the nearest neighbours are listed, so longer bonds may be left out.", "The remaining notes are on the crystal's structure and ground state.", "The gap in r²SCAN is typically 20 to 30% too narrow, by our tests."], "caution": "Some of these results are doubtful; see the notes after them.", "values": {"host_band_gap_eV": 3.65, "stable_charges": [1, -1], "transition_levels": [{"charges": "+1/-1", "above_valence_band_eV": 2.92, "below_conduction_band_eV": 0.73}]}, "structure": {"cell": {"a": 5.058, "b": 9.865, "c": 11.423}, "sites": [["Na", "8f", 0, 0.0472, 0.1527], ["Na", "8f", 0, 0.1508, 0.5708], ["Cu", "8f", 0, 0.2462, 0.3298], ["H", "8e", 0.25, 0.303, 0.25], ["H", "8f", 0, 0.0868, 0.366], ["H", "8f", 0, 0.1553, 0.9456]], "relaxed_in": "r²SCAN", "starting_structure": "a guess, made by putting other elements into another crystal's structure, and relaxing or resizing it with learned potentials"}, "ground_state": {"method": "r²SCAN", "program": "our DFT code", "energy_above_hull_meV_per_atom": 0, "magnetic_order": "none"}, "notes_on_the_results": {"notes": ["Charges from +1 to −3 were calculated, in a supercell of 96 atoms whose images lie 10.1 Å apart. There, at one mean-value k-point, away from Γ, VASP relaxed 23 defect structures with PBEsol, and then, with r²SCAN, the best at each charge that the defect held. A relaxation stops, often at its first step in the second functional, once it is predicted to gain under 4 meV more in the first or 8 meV in the second, and that gain is counted. One that runs out of steps may have up to 50 meV left. The size correction (after Kumagai and Oba) uses a static permittivity of 9.9 to 12.4 by axis. Of two sites it is on the one that is lowest at a charge of +1, by 0.07 eV in PBEsol. Its other charges were started only there, and on another site its levels may differ.", "VASP then ran HSE06 on four of the defect's structures and on the perfect cell, with the atoms held. Those are the states that were stable in r²SCAN or might become so, and the hybrid hasn't tested any other charge. The valence-band top is the perfect cell's highest level, moved by r²SCAN's step from its k-point to the true top, and the gap of 3.6 eV is HSE06's by our DFT code.", "As the Fermi level rises through the gap, the defect's charge goes from +1 to −1. (+1/−1) lies 2.92 eV above the valence-band top and 0.73 eV below the conduction-band bottom. It takes more than one electron at once (negative U), and there the charge 0 lies 0.13 eV higher.", "Counting from the valence-band top, the study from r²SCAN's energies, in the same gap, has (+1/0) at 2.65 eV; (0/−1) unsettled at 3.12 eV. That study's energy at a charge of 0 isn't plain r²SCAN's, whose self-interaction tends to spread a carrier. The trapped electron's energy is taken from its orbital, as calculated in the same structure without that carrier. Not all of that study's levels are settled.", "At a charge of +1, it has 7 H at 2.35 to 2.40 Å and 1 Cu at 2.94 Å, where Na had 7 H at 2.39 to 2.54 Å and 1 Cu at 2.91 Å. At a charge of −1, it has 7 H at 2.23 to 2.48 Å and 2 Cu at 2.69 to 3.01 Å, where Na had 7 H at 2.39 to 2.54 Å and 1 Cu at 2.91 Å, and one H atom has moved 2.3 Å off its site.", "With self-interaction taken out, the study in r²SCAN traps an electron 1.00 eV from the conduction-band bottom, at a charge of 0. Methods can differ by half an eV or more on such a carrier, even on one structure.", "HSE06 often makes so wide a gap too narrow, by a few tenths of an eV or, in the widest, by over 2 eV, so levels may lie further from one edge or both than is given, and one just inside the true gap may be missed.", "The remaining notes are on the crystal's structure and ground state.", "Learned potentials relaxed some other structures of this formula and put them higher, and DFT didn't calculate them, so one may still be lower."], "on_the_method": {"known_error": "Twenty donors' levels were 0.13 eV from measured ones on average, but the eight deeper than 0.1 eV were 0.3 off and the worst 1.2."}}, "run_times": {"this_property": ["Our DFT code, r²SCAN single point (24 atoms, 30 k-points): 9 s on 4 vCPUs (Intel Xeon).", "Our DFT code, HSE06 single point with band energies (24 atoms, 30 k-points, bands at 2 k-points): 54 s on 16 vCPUs (AMD EPYC).", "Our DFT code, r²SCAN single point with band energies (24 atoms, 108 k-points, bands at 4 k-points): 18 s on 4 vCPUs (Intel Xeon).", "Our DFT code, r²SCAN DFPT Γ-point phonons, permittivity and Born charges with their ground state (24 atoms, 81 k-points, further k-points of its own for the field's response): 84 s on 16 vCPUs (Intel Xeon).", "pydefect, finite-size charge corrections, 33 runs: 2 to 4 s each on 4 vCPUs (AMD EPYC), summing to 74 s.", "Its runs, timed or not, include those on the perfect crystal, and the semilocal search for the defect's structures."]}}